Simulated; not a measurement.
{"formula": "Hf3N4", "space_group": "I-43d", "property": "point defect", "of": {"defect": "P on N's site"}, "method": {"name": "HSE06 supercell at one k-point, with the atoms held where r²SCAN left them after a search in PBEsol, and corrected for its size", "program": "VASP 6.6.1, with our DFT code for the band gap and the permittivities, and pydefect 0.10.1 for the correction", "known_error": "This sort of defect wasn't checked systematically, but donors' levels deeper than 0.1 eV were 0.3 eV from measured ones on average, and anion vacancies' 0.5 eV."}, "notes": ["An electron that might trap itself beside it wasn't sought. Only the nearest neighbours are listed, so longer bonds may be left out.", "The remaining notes are on the crystal's structure and ground state.", "The measured crystal that matches it was made under high pressure, and may be only metastable at normal pressure.", "A real form can lie above another if it is made at high pressure or temperature. DFT can also misrank two forms, as r²SCAN puts rutile above anatase, and hcp Co above bcc.", "The gap in r²SCAN is typically 20 to 30% too narrow, by our tests.", "With spin–orbit coupling a gap in r²SCAN is usually too narrow, so it needn't be nearer the real one than the gap without."], "caution": "The crystal's structure or ground state is in some doubt; see the notes after the results.", "values": {"host_band_gap_eV": 1.95, "stable_charges": [2, 0], "transition_levels": [{"charges": "+2/0", "above_valence_band_eV": 0.55, "below_conduction_band_eV": 1.39}]}, "structure": {"cell": {"a": 6.708}, "sites": [["Hf", "12a", 0.375, 0, 0.25], ["N", "16c", 0.0649, 0.0649, 0.0649]], "relaxed_in": "r²SCAN", "starting_structure": "a measured one from the Crystallography Open Database"}, "ground_state": {"method": "r²SCAN", "program": "our DFT code", "energy_above_hull_meV_per_atom": 87, "magnetic_order": "none"}, "notes_on_the_results": {"notes": ["Charges from +2 to −2 were calculated, in a supercell of 56 atoms whose images lie 9.5 Å apart. There, at one mean-value k-point, away from Γ, VASP relaxed 14 defect structures with PBEsol, and then, with r²SCAN, the best at each charge that the defect held. A relaxation stops, often at its first step in the second functional, once it is predicted to gain under 4 meV more in the first or 8 meV in the second, and that gain is counted. One that runs out of steps may have up to 50 meV left. The size correction (after Kumagai and Oba) uses a static permittivity of 41.", "VASP then ran HSE06 on three of the defect's structures and on the perfect cell, with the atoms held. Those are the states that were stable in r²SCAN or might become so, and the hybrid hasn't tested any other charge. The valence-band top is the perfect cell's highest level, moved by r²SCAN's step from its k-point to the true top, and the gap of 1.9 eV is HSE06's by our DFT code. These values leave out spin–orbit coupling, which narrows the ground state's gap by 0.11 eV.", "As the Fermi level rises through the gap, the defect's charge goes from +2 to 0. (+2/0) lies 0.55 eV above the valence-band top and 1.39 eV below the conduction-band bottom. It takes more than one electron at once (negative U), and there the charge +1 lies 0.38 eV higher. No negative state was found to be stable in the gap.", "Counting from the valence-band top, the study from r²SCAN's energies, in the same gap, has (+2/0) at 0.50 eV.", "At a charge of 0, it has 6 Hf at 2.42 to 2.50 Å and 4 N at 2.64 to 2.86 Å, where N had 6 Hf at 2.19 to 2.46 Å and 4 N at 2.63 to 2.90 Å. At a charge of +2, it has 3 N at 1.81 to 2.82 Å and 4 Hf at 2.39 to 2.62 Å, where N had 6 Hf at 2.19 to 2.46 Å and 3 N at 2.63 Å (of which 2 Hf are now 2.49 to 2.60 Å away), and lies 0.3 Å off the site.", "The remaining notes are on the crystal's structure and ground state.", "The crystal lies 87 meV per atom above another structure of this formula, one from OQMD in space group C2/m."]}, "run_times": {"this_property": ["Our DFT code, HSE06 single point with band energies (14 atoms, 5×5×5 k-mesh, bands at 1 k-point): 54 s on 16 vCPUs (AMD EPYC).", "Our DFT code, r²SCAN single point with band energies (14 atoms, 5×5×5 k-mesh, bands at 4 k-points): 10 s on 4 vCPUs (AMD EPYC).", "Our DFT code, r²SCAN DFPT Γ-point phonons, permittivity and Born charges with their ground state (14 atoms, 6×6×6 k-mesh, further k-points of its own for the field's response): 65 s on 16 vCPUs (AMD EPYC).", "pydefect, finite-size charge corrections, 17 runs: 2 to 3 s each on 4 vCPUs (AMD EPYC), summing to 37 s.", "Its runs, timed or not, include those on the perfect crystal, and the semilocal search for the defect's structures."]}}